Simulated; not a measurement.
{"formula": "SrLaO2Br", "space_group": "Cmcm", "property": "electric field gradients and quadrupole couplings", "method": {"name": "r²SCAN", "program": "dft", "known_error": "In our tests on 74 crystals, 83 quadrupole couplings of various elements lay typically 10% from the measured ones, and within 25% four times in five, though small ones can be far off."}, "notes": ["The gradients are for atoms at rest. Vzz is the tensor's principal value of largest size. A coupling is the size of eQVzz/h, for the isotope's tabulated quadrupole moment Q (Stone, IAEA, INDC(NDS)-0833, 2021).", "The remaining notes are on the crystal's structure and ground state.", "The gap in r²SCAN is typically 20 to 30% too narrow, by our tests."], "structure": {"cell": {"a": 5.9, "b": 13.195, "c": 5.874}, "sites": [["Sr", "4c", 0, 0.0872, 0.25], ["La", "4c", 0, 0.4185, 0.25], ["O", "8e", 0.2622, 0, 0], ["Br", "4c", 0, 0.7518, 0.25]], "relaxed_in": "r²SCAN", "starting_structure": "a calculated one, made by putting other elements into a structure from the Materials Project or the Crystallography Open Database and relaxing it with the learned potential PET-OMat"}, "values": {"sites": {"Sr": {"Vzz_1e21_V_per_m2": 9.34, "asymmetry": 0.12, "isotope": "87Sr", "quadrupole_coupling_size_MHz": 68.9, "highest_NQR_line_MHz": 11.5}, "La": {"Vzz_1e21_V_per_m2": 17.2, "asymmetry": 0.15, "isotope": "139La", "quadrupole_coupling_size_MHz": 85.5, "highest_NQR_line_MHz": 18.3}, "O": {"Vzz_1e21_V_per_m2": 0.96, "asymmetry": 0.17, "isotope": "17O", "quadrupole_coupling_size_MHz": 0.597, "highest_NQR_line_MHz": 0.178}, "Br": {"Vzz_1e21_V_per_m2": -4.57, "asymmetry": 0.04, "Vzz_axis": "along b", "isotope": "79Br", "quadrupole_coupling_size_MHz": 34.1, "highest_NQR_line_MHz": 17.0}}}, "ground_state": {"method": "r²SCAN", "program": "dft", "energy_above_hull_meV_per_atom": 14, "magnetic_order": "none"}, "notes_on_the_results": {"notes": ["By Löwdin's projections, Br's p orbital along the axis of Vzz holds 1.83 electrons, and the two across it 1.83 each on average. These counts move charge from anions to cations, so they compare only between sites with like neighbours, and to about 0.03 electron. In our tests an imbalance of under 0.2 electron followed the gradient poorly."]}, "run_times": {"this_property": ["r²SCAN single point with electric field gradients (10 atoms, 200 k-points): 18 s on 4 vCPUs (Intel Xeon).", "r²SCAN single point (10 atoms, 200 k-points): 22 s on 4 vCPUs (Intel Xeon).", "Together these used 2.7 vCPU-minutes."]}}